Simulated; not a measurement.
{"formula": "LaYPdAu", "space_group": "F-43m", "property": "orbital make-up of the electronic states", "method": {"name": "r²SCAN, with Löwdin's projections of the states", "program": "our DFT code", "known_error": "In our tests on 61 crystals, our DFT code and VASP agreed within 0.05 eV on a centre and 1 point on a share nine times in ten, but another choice of orbitals often changes a share by 10 to 60% of itself, and typically moves a centre by 0.1 eV, or by 0.3 for an early metal's d and 0.7 for a metal's p."}, "notes": ["Our DFT code projects the states on free atoms' orbitals, made orthogonal by Löwdin's method, and our own script averages over energy, so counts and shares are approximate.", "A shell's centre is the mean energy of the middle 80% of its filled states, over all its element's atoms, and its marks are the means around their 10% and 90% points. Its count includes its share of the bonds, so a formally empty shell has one too.", "Energies are from the Fermi level, and states are counted down to −12 eV, or −17 for La 5d and Y 4d. A shell may have gaps between its marks, so its centre is a mean and needn't be a level. Weight in a distant band can pull a mark far out, and the centre too.", "Densities of states are of both spins, and are converged to about 5%, except beside narrow peaks and in dips. Those at the Fermi level are averaged over about 0.1 eV, so beside a steep edge they take in its tail.", "The rest of the states lies in shells that aren't named, such as most elements' outer s, or in no orbital, as between the atoms. Most metals' empty p shells aren't projected on, so their neighbours' counts and shares take in part of that weight.", "The d shells of La and Y are wide enough to take in part of the neighbours' states, so their weight in the filled states and at the Fermi level can be too high.", "The f shell of La is empty in the free atom, so its count is mixed in from other states, and its weight in the filled states and at the Fermi level depends much on the projection.", "These states are calculated without spin–orbit coupling, which would split Au 5d."], "values": {"filled_shells": {"La 5d": {"electrons_per_atom": 2.4, "centre_eV": -2.41, "lower_mark_eV": -5.2, "upper_mark_eV": -0.3}, "La 4f": {"electrons_per_atom": 0.2, "centre_eV": -2.36, "lower_mark_eV": -5.1, "upper_mark_eV": -0.2}, "Y 4d": {"electrons_per_atom": 1.8, "centre_eV": -2.4, "lower_mark_eV": -5.2, "upper_mark_eV": -0.3}, "Pd 4d": {"electrons_per_atom": 9.3, "centre_eV": -3.14, "lower_mark_eV": -3.7, "upper_mark_eV": -2.5}, "Au 5d": {"electrons_per_atom": 9.5, "centre_eV": -5.13, "lower_mark_eV": -5.3, "upper_mark_eV": -4.4}}, "states_at_the_fermi_level_per_eV_per_atom": 0.74, "mean_states_per_eV_per_atom_in_ranges_from_the_fermi_level": {"−1.5 to 0 eV": 0.48, "−0.3 to 0 eV": 0.64, "0 to 0.3 eV": 0.78, "0 to 1.5 eV": 1.02}, "shares_at_the_fermi_level_percent": {"Y 4d": 30, "La 5d": 28, "Pd 4d": 7, "La 4f": 4, "Au 5d": 4, "the rest": 27}, "states_at_the_fermi_level_per_eV_per_atom_of_its_element": {"La 5d": 0.82, "La 4f": 0.12, "Y 4d": 0.9, "Pd 4d": 0.22, "Au 5d": 0.1}}, "structure": {"cell": {"a": 7.283}, "sites": [["La", "4a", 0, 0, 0], ["Y", "4b", 0.5, 0.5, 0.5], ["Pd", "4c", 0.25, 0.25, 0.25], ["Au", "4d", 0.75, 0.75, 0.75]], "relaxed_in": "r²SCAN", "starting_structure": "a calculated one from the Alexandria database"}, "ground_state": {"method": "r²SCAN", "program": "our DFT code", "energy_above_hull_meV_per_atom": 102, "magnetic_order": "none"}, "notes_on_the_results": {"notes": ["Within 1.5 eV of the Fermi level the density of states, per eV and atom and averaged over about 0.1 eV, is highest (1.71) at +1.05 eV. It stays above half of that from +0.48 to +1.18 eV. Within 1.5 eV of the Fermi level it is lowest (0.18) at the lower end of that range."]}, "run_times": {"this_property": ["Our DFT code, r²SCAN single point with density of states (4 atoms, 9×9×9 k-mesh, 16×16×16 k-mesh for the density of states): 12 s on 4 vCPUs (AMD EPYC)."]}}